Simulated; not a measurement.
{"formula": "CuRuF7", "space_group": "Imma", "property": "surface energy and band edges", "of": {"face": "(1 0 1)", "terminations": ["2 F, with 2 F at 0.18 Å and 2 F at 0.55 Å beneath it as cut", "F, with Cu at 0.82 Å beneath it as cut"]}, "method": {"name": "r²SCAN on a slab, with HSE06 for the band edges that are marked so", "program": "dft", "known_error": "Magnets with a gap are untested, and on ten faces of other crystals ionisation energies were on average 0.8 eV too low in r²SCAN and 0.4 eV off in HSE06, and up to 1.7 and 1.1 too low."}, "notes": ["The slab was started in the crystal's magnetic order, and no other was tried at the face.", "The band edges are the crystal's own, and leave out the face's states in the gap, which either side may hold.", "The moments are sizes, for each element's outermost atoms, however deep those lie. Each is within a sphere whose radius is about 0.4 of its atom's shortest bond, so a change in that bond at the face changes the value by that alone.", "The cut breaks 5.5 Cu–F (1.84 to 2.11 Å) bonds per nm², for the two new faces together.", "The slab's two sides differ, so its energy and stress are their means, and any pair of numbers is in the order of the terminations.", "The slab's atoms weren't shaken in DFT, so any distortion that orders the orbitals at the face may have been missed. In our tests with a U on six faces whose ions have a choice of orbitals, shaking lowered two surface energies, by 12 and 23%.", "The slab is bare and stoichiometric. A learned potential (PET-OMat) chose its cut and starting positions, from which r²SCAN relaxed it, with its middle held. A reconstruction may have been missed.", "The remaining notes are on the crystal's structure and ground state.", "r²SCAN can choose the wrong magnetic order, or give one to a crystal that really has none."], "caution": "Some of these results are doubtful; see the notes after them.", "structure": {"cell": {"a": 7.013, "b": 11.051, "c": 6.851}, "sites": [["Cu", "4c", 0.25, 0.25, 0.25], ["Ru", "4a", 0, 0, 0], ["F", "4e", 0, 0.25, 0.3334], ["F", "8h", 0, 0.0315, 0.7361], ["F", "16j", 0.1894, 0.1193, 0.0385]], "relaxed_in": "r²SCAN", "starting_structure": "a guess, made by putting other elements into another crystal's structure, and relaxing or resizing it with learned potentials", "slab": {"atoms": 90, "thickness_A": 24.5, "surface_cell": {"a": 7.42, "b": 7.35, "gamma": 96.8}}}, "values": {"mean_surface_energy_J_per_m2": 0.33, "ionisation_energy_eV": [8.72, 8.77], "electron_affinity_eV": [7.71, 7.75], "ionisation_energy_hse06_eV": [10.51, 10.79], "electron_affinity_hse06_eV": [7.44, 7.73], "filled_surface_states_above_valence_top_eV": 0.15, "empty_surface_states_below_conduction_bottom_eV": 0.3, "mean_tensile_surface_stress_averaged_over_directions_N_per_m": 0.3, "outer_atoms_move_out_from_slab_middle_A": [{"F": {"least": -0.15, "greatest": 0.28}}, {"F": 0.29}], "moment_within_spheres_of_topmost_atoms_μB": [{"Ru": 1.52, "Cu": 0.75}, {"Ru": 1.55, "Cu": 0.65}], "their_moment_within_spheres_in_the_crystal_μB": [{"Ru": 1.55, "Cu": 0.76}, {"Ru": 1.55, "Cu": 0.76}]}, "ground_state": {"method": "r²SCAN", "program": "dft", "energy_above_hull_meV_per_atom": 0, "magnetic_order": "antiferromagnetic"}, "notes_on_the_results": {"notes": ["Relaxing moves F atoms by up to 1.2 Å, so the values are of a face that has rearranged, and may no longer end as it was cut.", "The remaining notes are on the crystal's structure and ground state.", "In its magnetic order, a distortion strains the crystal by up to 0.7% and shifts atoms by up to 0.03 Å, which is averaged out in the structure that is given.", "Without a U, the gap in r²SCAN of a compound with moments on an open d shell can be several times too narrow.", "The ground state leaves out spin–orbit coupling, which is strong on Ru, and can change or remove the moments, and with them the order and any gap."]}, "run_times": {"this_property": ["The learned potential PET-OMat, first guess at the structure, which DFT may not use (18 atoms): 15 s on 4 vCPUs (Intel Xeon).", "The learned potential PET-OMat, screening and relaxations of candidate slabs, 7 runs: from 66 s (at most 96 atoms, 1 face) to 6.7 min (at most 96 atoms, 12 faces) on 16 vCPUs, summing to 17 min.", "r²SCAN single point, 32 runs (spin-polarised): from 9 s (18 atoms, 45 k-points) to 39 min (90 atoms, 64 k-points, cell with vacuum) on 16 vCPUs, summing to 3.9 h.", "r²SCAN single point (108 atoms, 40 k-points, spin-polarised, cell with vacuum): 16 min on 32 vCPUs (Intel Xeon).", "r²SCAN relaxation in a fixed cell, 2 runs (9 k-points, spin-polarised, cell with vacuum): 3.4 min (54 atoms, 11 steps) and 8.3 min (90 atoms, 8 steps) on 16 vCPUs (Intel Xeon).", "r²SCAN single point with band energies (90 atoms, 16 k-points, bands at 20 k-points, spin-polarised, cell with vacuum): 7.1 min on 16 vCPUs (Intel Xeon).", "r²SCAN single point with band energies (18 atoms, 3×3×3 k-mesh, bands at 1 k-point, spin-polarised): 35 s on 4 vCPUs (Intel Xeon).", "HSE06 single point with band energies (18 atoms, 3×3×3 k-mesh, bands at 4 k-points, spin-polarised): 67 s on 16 vCPUs (Intel Xeon).", "HSE06 single point (54 atoms, 9 k-points, spin-polarised, cell with vacuum): 6.4 min on 16 vCPUs (Intel Xeon).", "Together these used 82 vCPU-hours.", "These runs were for 9 cuts of its faces together."]}}